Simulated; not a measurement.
{"formula": "CaP2O6", "space_group": "P2_1/c", "property": "band gap under pressure", "method": {"name": "r²SCAN, from cells of slightly less and more volume with the shape and atoms relaxed, at 0 K", "program": "dft", "known_error": "In our tests of r²SCAN on nine mostly stiff crystals without moments, the gap's dE/d ln V was on average 1.0 eV from the measured one and its dE/dP 7 meV per GPa, though a soft crystal's error per GPa can be many times that."}, "notes": ["The remaining notes are on the crystal's structure and ground state.", "The gap in r²SCAN is typically 20 to 30% too narrow, by our tests."], "values": {"gap_slope_with_pressure_meV_per_GPa": 55.1, "gap_slope_with_log_volume_eV": -3.11, "least_direct_gap_slope_with_log_volume_eV": -3.06, "hydrostatic_bulk_modulus_GPa": 56.6}, "structure": {"cell": {"a": 7.002, "b": 7.732, "c": 16.988, "beta": 90.39}, "sites": [["Ca", "4e", 0.0174, 0.1348, 0.3282], ["Ca", "4e", 0.4759, 0.6132, 0.1035], ["P", "4e", 0.1403, 0.1996, 0.537], ["P", "4e", 0.2187, 0.0085, 0.145], ["P", "4e", 0.2673, 0.7138, 0.9115], ["P", "4e", 0.3717, 0.5004, 0.3051], ["O", "4e", 0.0579, 0.0658, 0.1952], ["O", "4e", 0.0819, 0.7417, 0.9626], ["O", "4e", 0.1797, 0.0548, 0.5931], ["O", "4e", 0.1948, 0.1782, 0.4531], ["O", "4e", 0.2231, 0.676, 0.6187], ["O", "4e", 0.2334, 0.1234, 0.0669], ["O", "4e", 0.24, 0.5928, 0.8436], ["O", "4e", 0.2977, 0.5926, 0.3835], ["O", "4e", 0.2994, 0.5802, 0.2312], ["O", "4e", 0.3427, 0.1886, 0.8182], ["O", "4e", 0.4084, 0.0543, 0.1916], ["O", "4e", 0.4254, 0.661, 0.9662]], "relaxed_in": "r²SCAN", "starting_structure": "a measured one from the Crystallography Open Database"}, "ground_state": {"method": "r²SCAN", "program": "dft", "energy_above_hull_meV_per_atom": 0, "band_gap_eV": 6.37, "magnetic_order": "none"}, "notes_on_the_results": {"notes": ["With 2% less and more volume (steps of 0.02 in ln V), and the shape and atoms relaxed, the pressure changes by +1.19 and −1.07 GPa, which is a bulk modulus of 56.6 GPa. Each 1% of volume changes a by 0.33%, b by 0.34% and c by 0.33%, and the angles too.", "The r²SCAN gap changes by +61 meV when squeezed and by −63 meV when stretched, so dE/d ln V is −3.11 eV and dE/dP is 55.1 meV per GPa.", "The least direct gap changes by +61 meV when squeezed and by −61 meV when stretched, so its dE/d ln V is −3.06 eV and its dE/dP is 54.1 meV per GPa."]}, "run_times": {"this_property": ["r²SCAN relaxation in a fixed cell, 9 runs (72 atoms, 48 k-points): from 61 s (4 steps) to 1.7 min (7 steps) on 16 vCPUs (AMD EPYC), summing to 12 min.", "r²SCAN single point with band energies, 3 runs (72 atoms, 12 k-points, bands at 36 k-points): 37 to 53 s each on 16 vCPUs (AMD EPYC), summing to 2.4 min.", "Together these used 3.9 vCPU-hours."]}}